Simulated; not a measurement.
{"formula": "Mn2Pd4Pt3", "space_group": "C2/m", "property": "magnetic moments under pressure", "method": {"name": "r²SCAN, from cells of slightly less and more volume with the shape and atoms relaxed, at 0 K", "program": "dft", "known_error": "In our tests of r²SCAN on three strongly magnetic metals, the net moment's fall with pressure was within 12% of the measured one in two of them, but three times too small in YFe₂, and in 29 crystals whose d ln m/d ln V was 1 or more, another meta-GGA found no magnetic order in half, and typically differed by a factor of two in the rest."}, "notes": ["The values leave out spin–orbit coupling.", "The remaining notes are on the crystal's structure and ground state.", "r²SCAN can give a metal moments that are too large, or that the real one lacks, and can choose the wrong order."], "structure": {"cell": {"a": 8.696, "b": 3.944, "c": 8.253, "beta": 107.93}, "sites": [["Mn", "4i", 0.335, 0, 0.7783], ["Pd", "4i", 0.0045, 0, 0.6685], ["Pd", "4i", 0.3328, 0, 0.1084], ["Pt", "2a", 0, 0, 0], ["Pt", "4i", 0.3317, 0, 0.4472]], "relaxed_in": "r²SCAN", "starting_structure": "a calculated one from the Alexandria database"}, "values": {"log_moment_slope_with_log_volume": 0.36, "hydrostatic_bulk_modulus_GPa": 187}, "ground_state": {"method": "r²SCAN", "program": "dft", "energy_above_hull_meV_per_atom": 34, "magnetic_order": "antiferromagnetic"}, "notes_on_the_results": {"notes": ["With 2% less and more volume (steps of 0.02 in ln V), and the shape and atoms relaxed, in the same magnetic order, the pressure changes by +3.94 and −3.54 GPa, which is a bulk modulus of 187 GPa. Each 1% of volume changes a by 0.30%, b by 0.35% and c by 0.33%, and the angles too.", "The integral of the spin density's size, which is 1.03 μB per atom, changes by −0.73% when squeezed and by +0.69% when stretched, so d ln m/d ln V is 0.36."]}, "run_times": {"this_property": ["r²SCAN relaxation in a fixed cell, 9 runs (9 atoms, 675 k-points, spin-polarised): from 33 s to 2.2 min (both of those: 3 steps) on 16 vCPUs, summing to 11 min."]}}